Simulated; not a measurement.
{"material": "amorphous Be₀.₇Zr₀.₃O₁.₃ on GaN", "family": "amorphous insulators on GaN and silicon carbide", "design": {"channel": "GaN", "host": "Be", "guest": "Zr", "share": 0.3, "nitrogen": 0}, "what": "one periodic stack of amorphous Be₀.₇Zr₀.₃O₁.₃ and GaN(0001), with two interfaces", "formula": "Be40Ga120Zr17H18N120O83", "method": "Quenched from the melt with the learned potential PET-MAD, and partly relaxed in r²SCAN with the channel's inner planes held. The barriers use this stack's line-up, HSE06 edges for the channel, and dielectric-dependent PBE0 edges for the vibrating glass. The channel is two mirrored halves, whose backs are capped with hydrogen and face each other across a gap.", "check_against_measurements": {"summary": "Barriers for holes were compared with 18 photoemission values from three groups, mostly of simple oxides on GaN. A change of insulator within one group's values was 0.63 eV off, against 1.03 eV for predicting no change, but among the metal oxides alone it was hardly better than predicting no change. Barriers for electrons failed the same check (1.6 eV off, no better than no change), and oxynitrides, the interface's own dipole and the other properties are unchecked.", "properties": {"barrier for holes": {"bar": "missed, with an error in a change of 0.63 eV, where 0.5 was allowed and predicting no change gives 1.03", "least_change_taken_as_resolved": "0.65 eV"}}, "failed": {"barrier for electrons": "an error in a change of 1.63 eV, against a bar of 0.50 and 1.60 for predicting no change"}}, "known_limit": "Against 12 measured cases on GaN and SiC, ten of this method's conduction edges were within about 0.8 eV, as often high as low. MgO's was about 3 eV too low, and that of an oxide of Al and Ti 1.5 eV too high. So a change in the barrier for electrons between insulators was no better than predicting none.", "caveats": ["By our own rule, a cell is partly crystallised if its cations' strongest Bragg peak is over half a perfect crystal's. Glassy ones have 0.15 to 0.4 of it, and some lie between.", "The hybrid's gaps of these glasses can miss those of real films by about 2 eV either way. Silica's is 9.9 eV against a measured 8.9 (Afanas'ev and Stesmans, 2000), and MgO's barriers on GaN are 2.3 eV for holes and 0.1 for electrons, against a measured 1.2 and 2.8 (Supardan and colleagues, 2019)."], "quench_ps": 14.4, "partly_crystallised": false, "strongest_bragg_peak_of_the_cations": 0.222, "barriers_ev": {"electrons": 1.67, "holes": 1.727}, "r2scan_gap_at_one_k_point_ev": 2.429, "largest_force_left_ev_angstrom": 0.059, "structure_from_learned_potential": {"lattice_angstrom": [[9.567, 5.524, 0.0], [-9.567, 5.524, 0.0], [0.0, 0.0, 44.918]], "sites_fractional": [["Ga", 0.0011, 0.4928, 0.6206], ["Ga", 0.1682, 0.8315, 0.6224], ["Ga", 0.9972, 0.9877, 0.6269], ["Ga", 0.162, 0.3272, 0.623], ["Ga", 0.3376, 0.6678, 0.627], ["Ga", 0.3307, 0.165, 0.6255], ["Ga", 0.5058, 0.4946, 0.6271], ["Ga", 0.6678, 0.8313, 0.627], ["Ga", 0.5026, 0.0006, 0.6251], ["Ga", 0.6695, 0.3286, 0.6216], ["Ga", 0.8342, 0.6565, 0.6239], ["Ga", 0.8298, 0.1603, 0.6234], ["N", 0.1706, 0.6638, 0.6104], ["N", 0.3351, 0.0012, 0.6105], ["N", 0.1613, 0.1582, 0.6109], ["N", 0.3374, 0.4987, 0.6129], ["N", 0.5004, 0.8321, 0.6112], ["N", 0.4994, 0.3281, 0.6104], ["N", 0.6685, 0.663, 0.6119], ["N", 0.8368, 0.9951, 0.6108], ["N", 0.6648, 0.1619, 0.6085], ["N", 0.8341, 0.4943, 0.608], ["N", 0.9983, 0.8264, 0.6102], ["N", 0.9972, 0.3241, 0.6082], ["Ga", 0.1683, 0.6667, 0.5667], ["Ga", 0.3347, 0.0013, 0.567], ["Ga", 0.1654, 0.1646, 0.5673], ["Ga", 0.3348, 0.5008, 0.568], ["Ga", 0.5003, 0.8333, 0.5676], ["Ga", 0.4994, 0.3328, 0.567], ["Ga", 0.6666, 0.6664, 0.5678], ["Ga", 0.8342, 0.999, 0.5675], ["Ga", 0.6663, 0.1657, 0.566], ["Ga", 0.8331, 0.4997, 0.5655], ["Ga", 0.9994, 0.833, 0.5668], ["Ga", 0.9992, 0.3313, 0.5657], ["N", 0.0, 0.5, 0.5526], ["N", 0.1667, 0.8333, 0.5526], ["N", 0.0, 0.0, 0.5526], ["N", 0.1667, 0.3333, 0.5526], ["N", 0.3333, 0.6667, 0.5526], ["N", 0.3333, 0.1667, 0.5526], ["N", 0.5, 0.5, 0.5526], ["N", 0.6667, 0.8333, 0.5526], ["N", 0.5, 0.0, 0.5526], ["N", 0.6667, 0.3333, 0.5526], ["N", 0.8333, 0.6667, 0.5526], ["N", 0.8333, 0.1667, 0.5526], ["Ga", 0.0, 0.5, 0.509], ["Ga", 0.1667, 0.8333, 0.509], ["Ga", 0.0, 0.0, 0.509], ["Ga", 0.1667, 0.3333, 0.509], ["Ga", 0.3333, 0.6667, 0.509], ["Ga", 0.3333, 0.1667, 0.509], ["Ga", 0.5, 0.5, 0.509], ["Ga", 0.6667, 0.8333, 0.509], ["Ga", 0.5, 0.0, 0.509], ["Ga", 0.6667, 0.3333, 0.509], ["Ga", 0.8333, 0.6667, 0.509], ["Ga", 0.8333, 0.1667, 0.509], ["N", 0.1667, 0.6667, 0.4947], ["N", 0.3333, 1.0, 0.4947], ["N", 0.1667, 0.1667, 0.4947], ["N", 0.3333, 0.5, 0.4947], ["N", 0.5, 0.8333, 0.4947], ["N", 0.5, 0.3333, 0.4947], ["N", 0.6667, 0.6667, 0.4947], ["N", 0.8333, 1.0, 0.4947], ["N", 0.6667, 0.1667, 0.4947], ["N", 0.8333, 0.5, 0.4947], ["N", 0.0, 0.8333, 0.4947], ["N", 1.0, 0.3333, 0.4947], ["Ga", 0.1667, 0.6667, 0.4512], ["Ga", 0.3333, 1.0, 0.4512], ["Ga", 0.1667, 0.1667, 0.4512], ["Ga", 0.3333, 0.5, 0.4512], ["Ga", 0.5, 0.8333, 0.4512], ["Ga", 0.5, 0.3333, 0.4512], ["Ga", 0.6667, 0.6667, 0.4512], ["Ga", 0.8333, 1.0, 0.4512], ["Ga", 0.6667, 0.1667, 0.4512], ["Ga", 0.8333, 0.5, 0.4512], ["Ga", 0.0, 0.8333, 0.4512], ["Ga", 1.0, 0.3333, 0.4512], ["N", 0.0, 0.5, 0.4369], ["N", 0.1667, 0.8333, 0.4369], ["N", 0.0, 0.0, 0.4369], ["N", 0.1667, 0.3333, 0.4369], ["N", 0.3333, 0.6667, 0.4369], ["N", 0.3333, 0.1667, 0.4369], ["N", 0.5, 0.5, 0.4369], ["N", 0.6667, 0.8333, 0.4369], ["N", 0.5, 0.0, 0.4369], ["N", 0.6667, 0.3333, 0.4369], ["N", 0.8333, 0.6667, 0.4369], ["N", 0.8333, 0.1667, 0.4369], ["Ga", 0.0, 0.5, 0.3934], ["Ga", 0.1667, 0.8333, 0.3934], ["Ga", 0.0, 0.0, 0.3934], ["Ga", 0.1667, 0.3333, 0.3934], ["Ga", 0.3333, 0.6667, 0.3934], ["Ga", 0.3333, 0.1667, 0.3934], ["Ga", 0.5, 0.5, 0.3934], ["Ga", 0.6667, 0.8333, 0.3934], ["Ga", 0.5, 0.0, 0.3934], ["Ga", 0.6667, 0.3333, 0.3934], ["Ga", 0.8333, 0.6667, 0.3934], ["Ga", 0.8333, 0.1667, 0.3934], ["N", 0.1667, 0.6667, 0.3791], ["N", 0.3333, 1.0, 0.3791], ["N", 0.1667, 0.1667, 0.3791], ["N", 0.3333, 0.5, 0.3791], ["N", 0.5, 0.8333, 0.3791], ["N", 0.5, 0.3333, 0.3791], ["N", 0.6667, 0.6667, 0.3791], ["N", 0.8333, 1.0, 0.3791], ["N", 0.6667, 0.1667, 0.3791], ["N", 0.8333, 0.5, 0.3791], ["N", 0.0, 0.8333, 0.3791], ["N", 1.0, 0.3333, 0.3791], ["H", 0.3333, 1.0, 0.3564], ["H", 0.1667, 0.1667, 0.3564], ["H", 0.3333, 0.5, 0.3564], ["H", 0.5, 0.8333, 0.3564], ["H", 0.6667, 0.6667, 0.3564], ["H", 0.6667, 0.1667, 0.3564], ["H", 0.8333, 0.5, 0.3564], ["H", 0.0, 0.8333, 0.3564], ["H", 1.0, 0.3333, 0.3564], ["Ga", 0.9972, 0.5034, 0.9991], ["Ga", 0.1704, 0.8358, 0.9985], ["Ga", 0.0116, 0.0047, 0.0017], ["Ga", 0.1632, 0.3321, 0.9988], ["Ga", 0.3344, 0.6681, 0.0009], ["Ga", 0.3398, 0.1735, 0.9995], ["Ga", 0.4988, 0.4994, 0.9994], ["Ga", 0.6713, 0.8387, 0.9999], ["Ga", 0.4971, 0.9978, 0.0015], ["Ga", 0.6656, 0.3355, 0.0016], ["Ga", 0.8368, 0.6737, 0.9983], ["Ga", 0.8247, 0.1665, 0.9991], ["N", 0.1673, 0.6687, 0.0136], ["N", 0.3322, 0.0026, 0.0139], ["N", 0.1735, 0.1738, 0.0145], ["N", 0.331, 0.4986, 0.0137], ["N", 0.5024, 0.8319, 0.0152], ["N", 0.5006, 0.3375, 0.0152], ["N", 0.6666, 0.6685, 0.0126], ["N", 0.8409, 0.0064, 0.0137], ["N", 0.6617, 0.1663, 0.0157], ["N", 0.8321, 0.5051, 0.0143], ["N", 0.005, 0.8347, 0.0146], ["N", 0.996, 0.3337, 0.0124], ["Ga", 0.1666, 0.6672, 0.0574], ["Ga", 0.3327, 0.0002, 0.0575], ["Ga", 0.1682, 0.1682, 0.0578], ["Ga", 0.3331, 0.4995, 0.0574], ["Ga", 0.5006, 0.8329, 0.0581], ["Ga", 0.4999, 0.3338, 0.0581], ["Ga", 0.6669, 0.6667, 0.057], ["Ga", 0.8345, 0.0013, 0.0575], ["Ga", 0.6662, 0.1667, 0.0583], ["Ga", 0.8334, 0.5012, 0.0575], ["Ga", 0.0008, 0.8328, 0.0577], ["Ga", 0.9993, 0.3333, 0.0568], ["N", 0.0, 0.5, 0.0721], ["N", 0.1667, 0.8333, 0.0721], ["N", 0.0, 0.0, 0.0721], ["N", 0.1667, 0.3333, 0.0721], ["N", 0.3333, 0.6667, 0.0721], ["N", 0.3333, 0.1667, 0.0721], ["N", 0.5, 0.5, 0.0721], ["N", 0.6667, 0.8333, 0.0721], ["N", 0.5, 0.0, 0.0721], ["N", 0.6667, 0.3333, 0.0721], ["N", 0.8333, 0.6667, 0.0721], ["N", 0.8333, 0.1667, 0.0721], ["Ga", 0.0, 0.5, 0.1156], ["Ga", 0.1667, 0.8333, 0.1156], ["Ga", 0.0, 0.0, 0.1156], ["Ga", 0.1667, 0.3333, 0.1156], ["Ga", 0.3333, 0.6667, 0.1156], ["Ga", 0.3333, 0.1667, 0.1156], ["Ga", 0.5, 0.5, 0.1156], ["Ga", 0.6667, 0.8333, 0.1156], ["Ga", 0.5, 0.0, 0.1156], ["Ga", 0.6667, 0.3333, 0.1156], ["Ga", 0.8333, 0.6667, 0.1156], ["Ga", 0.8333, 0.1667, 0.1156], ["N", 0.1667, 0.6667, 0.1299], ["N", 0.3333, 1.0, 0.1299], ["N", 0.1667, 0.1667, 0.1299], ["N", 0.3333, 0.5, 0.1299], ["N", 0.5, 0.8333, 0.1299], ["N", 0.5, 0.3333, 0.1299], ["N", 0.6667, 0.6667, 0.1299], ["N", 0.8333, 1.0, 0.1299], ["N", 0.6667, 0.1667, 0.1299], ["N", 0.8333, 0.5, 0.1299], ["N", 0.0, 0.8333, 0.1299], ["N", 1.0, 0.3333, 0.1299], ["Ga", 0.1667, 0.6667, 0.1735], ["Ga", 0.3333, 1.0, 0.1735], ["Ga", 0.1667, 0.1667, 0.1735], ["Ga", 0.3333, 0.5, 0.1735], ["Ga", 0.5, 0.8333, 0.1735], ["Ga", 0.5, 0.3333, 0.1735], ["Ga", 0.6667, 0.6667, 0.1735], ["Ga", 0.8333, 1.0, 0.1735], ["Ga", 0.6667, 0.1667, 0.1735], ["Ga", 0.8333, 0.5, 0.1735], ["Ga", 0.0, 0.8333, 0.1735], ["Ga", 1.0, 0.3333, 0.1735], ["N", 0.0, 0.5, 0.1877], ["N", 0.1667, 0.8333, 0.1877], ["N", 0.0, 0.0, 0.1877], ["N", 0.1667, 0.3333, 0.1877], ["N", 0.3333, 0.6667, 0.1877], ["N", 0.3333, 0.1667, 0.1877], ["N", 0.5, 0.5, 0.1877], ["N", 0.6667, 0.8333, 0.1877], ["N", 0.5, 0.0, 0.1877], ["N", 0.6667, 0.3333, 0.1877], ["N", 0.8333, 0.6667, 0.1877], ["N", 0.8333, 0.1667, 0.1877], ["Ga", 0.0, 0.5, 0.2313], ["Ga", 0.1667, 0.8333, 0.2313], ["Ga", 0.0, 0.0, 0.2313], ["Ga", 0.1667, 0.3333, 0.2313], ["Ga", 0.3333, 0.6667, 0.2313], ["Ga", 0.3333, 0.1667, 0.2313], ["Ga", 0.5, 0.5, 0.2313], ["Ga", 0.6667, 0.8333, 0.2313], ["Ga", 0.5, 0.0, 0.2313], ["Ga", 0.6667, 0.3333, 0.2313], ["Ga", 0.8333, 0.6667, 0.2313], ["Ga", 0.8333, 0.1667, 0.2313], ["N", 0.1667, 0.6667, 0.2455], ["N", 0.3333, 1.0, 0.2455], ["N", 0.1667, 0.1667, 0.2455], ["N", 0.3333, 0.5, 0.2455], ["N", 0.5, 0.8333, 0.2455], ["N", 0.5, 0.3333, 0.2455], ["N", 0.6667, 0.6667, 0.2455], ["N", 0.8333, 1.0, 0.2455], ["N", 0.6667, 0.1667, 0.2455], ["N", 0.8333, 0.5, 0.2455], ["N", 0.0, 0.8333, 0.2455], ["N", 1.0, 0.3333, 0.2455], ["H", 0.3333, 1.0, 0.2682], ["H", 0.1667, 0.1667, 0.2682], ["H", 0.3333, 0.5, 0.2682], ["H", 0.5, 0.8333, 0.2682], ["H", 0.6667, 0.6667, 0.2682], ["H", 0.6667, 0.1667, 0.2682], ["H", 0.8333, 0.5, 0.2682], ["H", 0.0, 0.8333, 0.2682], ["H", 1.0, 0.3333, 0.2682], ["O", 0.4776, 0.0738, 0.762], ["O", 0.2727, 0.1622, 0.8958], ["Be", 0.7855, 0.3433, 0.7216], ["Be", 0.0609, 0.5647, 0.7235], ["Be", 0.9219, 0.6398, 0.8091], ["O", 0.5249, 0.1133, 0.8557], ["O", 0.575, 0.3761, 0.7124], ["O", 0.3162, 0.0278, 0.7121], ["O", 0.545, 0.3568, 0.9107], ["O", 0.8619, 0.7479, 0.7259], ["Zr", 0.9461, 0.8738, 0.8649], ["O", 0.5379, 0.4697, 0.6666], ["Zr", 0.9582, 0.3671, 0.7836], ["O", 0.0268, 0.8848, 0.9085], ["O", 0.3351, 0.9665, 0.9031], ["O", 0.5001, 0.0246, 0.6668], ["O", 0.4195, 0.8013, 0.7257], ["O", 0.8597, 0.0368, 0.706], ["O", 0.9918, 0.2504, 0.7452], ["O", 0.8319, 0.5488, 0.9034], ["O", 0.0595, 0.0132, 0.9612], ["Zr", 0.9851, 0.7623, 0.6928], ["O", 0.1321, 0.4418, 0.8061], ["O", 0.4278, 0.6831, 0.9068], ["O", 0.812, 0.9011, 0.7709], ["Be", 0.0883, 0.4226, 0.6778], ["Be", 0.1433, 0.9008, 0.814], ["O", 0.4769, 0.4679, 0.9577], ["O", 0.8782, 0.6684, 0.8468], ["Zr", 0.3637, 0.8179, 0.9278], ["Be", 0.8637, 0.3514, 0.8618], ["O", 0.5858, 0.2728, 0.8071], ["Be", 0.6445, 0.1564, 0.7448], ["O", 0.5305, 0.7123, 0.7741], ["O", 0.054, 0.9734, 0.7987], ["Zr", 0.5874, 0.7182, 0.878], ["Zr", 0.189, 0.2718, 0.7447], ["O", 0.0698, 0.5529, 0.7598], ["Be", 0.6003, 0.381, 0.6787], ["O", 0.1914, 0.8451, 0.9556], ["O", 0.866, 0.616, 0.6635], ["Be", 0.6341, 0.3946, 0.743], ["Be", 0.238, 0.2796, 0.6811], ["O", 0.6447, 0.4885, 0.768], ["Be", 0.2129, 0.3797, 0.8815], ["O", 0.1391, 0.1386, 0.7068], ["O", 0.1328, 0.4094, 0.907], ["Zr", 0.983, 0.6634, 0.9325], ["Be", 0.7137, 0.2508, 0.9452], ["O", 0.7612, 0.8238, 0.8382], ["Be", 0.3566, 0.0847, 0.7437], ["O", 0.821, 0.702, 0.7961], ["O", 0.987, 0.493, 0.8692], ["Be", 0.1476, 0.6873, 0.7803], ["O", 0.4862, 0.9522, 0.9619], ["Be", 0.5179, 0.3369, 0.9453], ["O", 0.5905, 0.9544, 0.9153], ["Be", 0.758, 0.9928, 0.6786], ["O", 0.5521, 0.6127, 0.7194], ["Be", 0.0562, 0.2706, 0.9294], ["O", 0.3625, 0.4637, 0.8231], ["Be", 0.6625, 0.1615, 0.6768], ["O", 0.9886, 0.4565, 0.6605], ["Zr", 0.3309, 0.8659, 0.6907], ["O", 0.1466, 0.3302, 0.6641], ["Be", 0.4618, 0.1386, 0.7951], ["Zr", 0.5098, 0.8869, 0.7687], ["O", 0.3318, 0.6552, 0.9594], ["O", 0.7594, 0.1516, 0.96], ["O", 0.9909, 0.9414, 0.6693], ["O", 0.2973, 0.4792, 0.7538], ["Be", 0.4654, 0.4396, 0.842], ["O", 0.6944, 0.3306, 0.6637], ["Be", 0.019, 0.1049, 0.8107], ["Be", 0.8675, 0.4711, 0.6748], ["O", 0.4494, 0.2983, 0.8541], ["O", 0.9095, 0.1568, 0.7998], ["O", 0.3154, 0.7515, 0.7863], ["Be", 0.093, 0.5251, 0.8943], ["Zr", 0.3637, 0.6026, 0.7097], ["O", 0.8954, 0.4828, 0.7098], ["Be", 0.1966, 0.347, 0.8225], ["O", 0.3653, 0.1864, 0.9578], ["O", 0.1589, 0.6681, 0.9108], ["Zr", 0.702, 0.6896, 0.7542], ["O", 0.9732, 0.5219, 0.9596], ["Be", 0.7053, 0.3971, 0.7882], ["O", 0.3466, 0.6936, 0.6695], ["Be", 0.589, 0.2821, 0.8427], ["Zr", 0.6569, 0.0907, 0.8825], ["Be", 0.9879, 0.038, 0.6944], ["O", 0.7312, 0.3755, 0.8613], ["O", 0.8672, 0.7284, 0.9582], ["O", 0.9873, 0.0581, 0.8471], ["O", 0.3309, 0.3869, 0.7063], ["Zr", 0.8798, 0.9242, 0.9354], ["O", 0.6404, 0.9537, 0.8038], ["Zr", 0.3258, 0.0705, 0.8631], ["Be", 0.4201, 0.3234, 0.8903], ["O", 0.775, 0.1279, 0.6624], ["Be", 0.6428, 0.9914, 0.9493], ["O", 0.5885, 0.8824, 0.8595], ["O", 0.15, 0.4983, 0.7075], ["O", 0.7147, 0.0627, 0.7537], ["Be", 0.2172, 0.1129, 0.7918], ["O", 0.6916, 0.1921, 0.7109], ["O", 0.0818, 0.7475, 0.8006], ["O", 0.5984, 0.5796, 0.8484], ["Be", 0.254, 0.1002, 0.6936], ["O", 0.6773, 0.8483, 0.6665], ["O", 0.6459, 0.3273, 0.9611], ["Be", 0.5024, 0.4661, 0.703], ["O", 0.1325, 0.3119, 0.8542], ["O", 0.725, 0.3219, 0.755], ["O", 0.7721, 0.8112, 0.8973], ["Be", 0.6937, 0.3851, 0.8996], ["Be", 0.784, 0.0254, 0.7835], ["O", 0.9546, 0.1186, 0.9204], ["O", 0.172, 0.2284, 0.798], ["O", 0.3046, 0.19, 0.6656], ["Be", 0.9054, 0.8642, 0.7892], ["Be", 0.8511, 0.1181, 0.7323], ["O", 0.1618, 0.3352, 0.9568], ["O", 0.3669, 0.4351, 0.8915], ["Zr", 0.221, 0.0295, 0.9321], ["O", 0.1389, 0.9107, 0.8501], ["O", 0.2813, 0.1551, 0.7585], ["O", 0.8612, 0.4701, 0.8021], ["Be", 0.9816, 0.189, 0.8573], ["O", 0.7044, 0.8868, 0.9595], ["O", 0.1308, 0.7315, 0.7135], ["Be", 0.7445, 0.6747, 0.8302], ["Zr", 0.3377, 0.5766, 0.7914], ["O", 0.849, 0.203, 0.8621], ["O", 0.311, 0.0583, 0.8104], ["Be", 0.8681, 0.5441, 0.8688], ["Be", 0.6757, 0.8984, 0.8315], ["O", 0.7124, 0.2526, 0.911], ["Zr", 0.3366, 0.5013, 0.9348], ["O", 0.1781, 0.8464, 0.6632]]}, "structure_after_r2scan": {"lattice_angstrom": [[9.567, 5.524, 0.0], [-9.567, 5.524, 0.0], [0.0, 0.0, 44.918]], "sites_fractional": [["Ga", 0.0009, 0.4937, 0.6209], ["Ga", 0.1678, 0.8324, 0.6226], ["Ga", 0.9973, 0.989, 0.6271], ["Ga", 0.1617, 0.328, 0.6232], ["Ga", 0.337, 0.6685, 0.6272], ["Ga", 0.3304, 0.1663, 0.6256], ["Ga", 0.5057, 0.4962, 0.6271], ["Ga", 0.6676, 0.8325, 0.6274], ["Ga", 0.5014, 0.0012, 0.625], ["Ga", 0.6692, 0.3297, 0.6218], ["Ga", 0.8342, 0.6575, 0.6242], ["Ga", 0.829, 0.161, 0.6239], ["N", 0.1703, 0.6648, 0.6105], ["N", 0.3344, 0.0022, 0.6105], ["N", 0.1614, 0.1594, 0.611], ["N", 0.3369, 0.4995, 0.6129], ["N", 0.5001, 0.8329, 0.6113], ["N", 0.4995, 0.3293, 0.6106], ["N", 0.6688, 0.6644, 0.612], ["N", 0.8366, 0.9964, 0.6111], ["N", 0.6646, 0.1629, 0.6087], ["N", 0.8342, 0.4953, 0.6082], ["N", 0.998, 0.8273, 0.6103], ["N", 0.9967, 0.3249, 0.6085], ["Ga", 0.1683, 0.6669, 0.5668], ["Ga", 0.3345, 0.0015, 0.567], ["Ga", 0.1652, 0.1647, 0.5673], ["Ga", 0.3347, 0.5009, 0.568], ["Ga", 0.5003, 0.8335, 0.5677], ["Ga", 0.4994, 0.3329, 0.5671], ["Ga", 0.6668, 0.6668, 0.5679], ["Ga", 0.8342, 0.9993, 0.5677], ["Ga", 0.6663, 0.1658, 0.5661], ["Ga", 0.8332, 0.4998, 0.5657], ["Ga", 0.9993, 0.8331, 0.5669], ["Ga", 0.9991, 0.3312, 0.5659], ["N", 0.0, 0.5, 0.5526], ["N", 0.1667, 0.8333, 0.5526], ["N", 0.0, 0.0, 0.5526], ["N", 0.1667, 0.3333, 0.5526], ["N", 0.3333, 0.6667, 0.5526], ["N", 0.3333, 0.1667, 0.5526], ["N", 0.5, 0.5, 0.5526], ["N", 0.6667, 0.8333, 0.5526], ["N", 0.5, 0.0, 0.5526], ["N", 0.6667, 0.3333, 0.5526], ["N", 0.8333, 0.6667, 0.5526], ["N", 0.8333, 0.1667, 0.5526], ["Ga", 0.0, 0.5, 0.509], ["Ga", 0.1667, 0.8333, 0.509], ["Ga", 0.0, 0.0, 0.509], ["Ga", 0.1667, 0.3333, 0.509], ["Ga", 0.3333, 0.6667, 0.509], ["Ga", 0.3333, 0.1667, 0.509], ["Ga", 0.5, 0.5, 0.509], ["Ga", 0.6667, 0.8333, 0.509], ["Ga", 0.5, 0.0, 0.509], ["Ga", 0.6667, 0.3333, 0.509], ["Ga", 0.8333, 0.6667, 0.509], ["Ga", 0.8333, 0.1667, 0.509], ["N", 0.1667, 0.6667, 0.4947], ["N", 0.3333, 1.0, 0.4947], ["N", 0.1667, 0.1667, 0.4947], ["N", 0.3333, 0.5, 0.4947], ["N", 0.5, 0.8333, 0.4947], ["N", 0.5, 0.3333, 0.4947], ["N", 0.6667, 0.6667, 0.4947], ["N", 0.8333, 1.0, 0.4947], ["N", 0.6667, 0.1667, 0.4947], ["N", 0.8333, 0.5, 0.4947], ["N", 0.0, 0.8333, 0.4947], ["N", 1.0, 0.3333, 0.4947], ["Ga", 0.1667, 0.6667, 0.4512], ["Ga", 0.3333, 1.0, 0.4512], ["Ga", 0.1667, 0.1667, 0.4512], ["Ga", 0.3333, 0.5, 0.4512], ["Ga", 0.5, 0.8333, 0.4512], ["Ga", 0.5, 0.3333, 0.4512], ["Ga", 0.6667, 0.6667, 0.4512], ["Ga", 0.8333, 1.0, 0.4512], ["Ga", 0.6667, 0.1667, 0.4512], ["Ga", 0.8333, 0.5, 0.4512], ["Ga", 0.0, 0.8333, 0.4512], ["Ga", 1.0, 0.3333, 0.4512], ["N", 0.0, 0.5, 0.4369], ["N", 0.1667, 0.8333, 0.4369], ["N", 0.0, 0.0, 0.4369], ["N", 0.1667, 0.3333, 0.4369], ["N", 0.3333, 0.6667, 0.4369], ["N", 0.3333, 0.1667, 0.4369], ["N", 0.5, 0.5, 0.4369], ["N", 0.6667, 0.8333, 0.4369], ["N", 0.5, 0.0, 0.4369], ["N", 0.6667, 0.3333, 0.4369], ["N", 0.8333, 0.6667, 0.4369], ["N", 0.8333, 0.1667, 0.4369], ["Ga", 0.0, 0.5, 0.3934], ["Ga", 0.1667, 0.8333, 0.3934], ["Ga", 0.0, 0.0, 0.3934], ["Ga", 0.1667, 0.3333, 0.3934], ["Ga", 0.3333, 0.6667, 0.3934], ["Ga", 0.3333, 0.1667, 0.3934], ["Ga", 0.5, 0.5, 0.3934], ["Ga", 0.6667, 0.8333, 0.3934], ["Ga", 0.5, 0.0, 0.3934], ["Ga", 0.6667, 0.3333, 0.3934], ["Ga", 0.8333, 0.6667, 0.3934], ["Ga", 0.8333, 0.1667, 0.3934], ["N", 0.1667, 0.6667, 0.3791], ["N", 0.3333, 1.0, 0.3791], ["N", 0.1667, 0.1667, 0.3791], ["N", 0.3333, 0.5, 0.3791], ["N", 0.5, 0.8333, 0.3791], ["N", 0.5, 0.3333, 0.3791], ["N", 0.6667, 0.6667, 0.3791], ["N", 0.8333, 1.0, 0.3791], ["N", 0.6667, 0.1667, 0.3791], ["N", 0.8333, 0.5, 0.3791], ["N", 0.0, 0.8333, 0.3791], ["N", 1.0, 0.3333, 0.3791], ["H", 0.3333, 1.0, 0.3564], ["H", 0.1667, 0.1667, 0.3564], ["H", 0.3333, 0.5, 0.3564], ["H", 0.5, 0.8333, 0.3564], ["H", 0.6667, 0.6667, 0.3564], ["H", 0.6667, 0.1667, 0.3564], ["H", 0.8333, 0.5, 0.3564], ["H", 0.0, 0.8333, 0.3564], ["H", 1.0, 0.3333, 0.3564], ["Ga", 0.9964, 0.5052, 0.9992], ["Ga", 0.1697, 0.8372, 0.9985], ["Ga", 0.0107, 0.0056, 0.0018], ["Ga", 0.1623, 0.3332, 0.9989], ["Ga", 0.3338, 0.6693, 0.001], ["Ga", 0.3386, 0.174, 0.9998], ["Ga", 0.498, 0.5003, 0.9995], ["Ga", 0.6701, 0.8399, 0.0], ["Ga", 0.4965, 0.9991, 0.0015], ["Ga", 0.6648, 0.3366, 0.0018], ["Ga", 0.8358, 0.675, 0.9984], ["Ga", 0.8237, 0.1676, 0.9991], ["N", 0.1669, 0.6702, 0.0137], ["N", 0.3317, 0.0036, 0.0141], ["N", 0.1728, 0.1748, 0.0145], ["N", 0.3304, 0.4997, 0.0137], ["N", 0.5018, 0.8333, 0.0152], ["N", 0.4997, 0.3384, 0.0153], ["N", 0.6657, 0.6696, 0.0127], ["N", 0.8403, 0.0074, 0.0137], ["N", 0.6611, 0.1674, 0.0158], ["N", 0.8312, 0.5063, 0.0144], ["N", 0.0044, 0.8358, 0.0147], ["N", 0.9952, 0.3351, 0.0124], ["Ga", 0.1665, 0.6674, 0.0574], ["Ga", 0.3327, 0.0003, 0.0576], ["Ga", 0.1681, 0.1684, 0.0579], ["Ga", 0.333, 0.4996, 0.0574], ["Ga", 0.5004, 0.8331, 0.0582], ["Ga", 0.4998, 0.3339, 0.0581], ["Ga", 0.6667, 0.6668, 0.057], ["Ga", 0.8344, 0.0015, 0.0575], ["Ga", 0.666, 0.1667, 0.0584], ["Ga", 0.8332, 0.5013, 0.0575], ["Ga", 0.0008, 0.8329, 0.0578], ["Ga", 0.9991, 0.3335, 0.0568], ["N", 0.0, 0.5, 0.0721], ["N", 0.1667, 0.8333, 0.0721], ["N", 0.0, 0.0, 0.0721], ["N", 0.1667, 0.3333, 0.0721], ["N", 0.3333, 0.6667, 0.0721], ["N", 0.3333, 0.1667, 0.0721], ["N", 0.5, 0.5, 0.0721], ["N", 0.6667, 0.8333, 0.0721], ["N", 0.5, 0.0, 0.0721], ["N", 0.6667, 0.3333, 0.0721], ["N", 0.8333, 0.6667, 0.0721], ["N", 0.8333, 0.1667, 0.0721], ["Ga", 0.0, 0.5, 0.1156], ["Ga", 0.1667, 0.8333, 0.1156], ["Ga", 0.0, 0.0, 0.1156], ["Ga", 0.1667, 0.3333, 0.1156], ["Ga", 0.3333, 0.6667, 0.1156], ["Ga", 0.3333, 0.1667, 0.1156], ["Ga", 0.5, 0.5, 0.1156], ["Ga", 0.6667, 0.8333, 0.1156], ["Ga", 0.5, 0.0, 0.1156], ["Ga", 0.6667, 0.3333, 0.1156], ["Ga", 0.8333, 0.6667, 0.1156], ["Ga", 0.8333, 0.1667, 0.1156], ["N", 0.1667, 0.6667, 0.1299], ["N", 0.3333, 1.0, 0.1299], ["N", 0.1667, 0.1667, 0.1299], ["N", 0.3333, 0.5, 0.1299], ["N", 0.5, 0.8333, 0.1299], ["N", 0.5, 0.3333, 0.1299], ["N", 0.6667, 0.6667, 0.1299], ["N", 0.8333, 1.0, 0.1299], ["N", 0.6667, 0.1667, 0.1299], ["N", 0.8333, 0.5, 0.1299], ["N", 0.0, 0.8333, 0.1299], ["N", 1.0, 0.3333, 0.1299], ["Ga", 0.1667, 0.6667, 0.1735], ["Ga", 0.3333, 1.0, 0.1735], ["Ga", 0.1667, 0.1667, 0.1735], ["Ga", 0.3333, 0.5, 0.1735], ["Ga", 0.5, 0.8333, 0.1735], ["Ga", 0.5, 0.3333, 0.1735], ["Ga", 0.6667, 0.6667, 0.1735], ["Ga", 0.8333, 1.0, 0.1735], ["Ga", 0.6667, 0.1667, 0.1735], ["Ga", 0.8333, 0.5, 0.1735], ["Ga", 0.0, 0.8333, 0.1735], ["Ga", 1.0, 0.3333, 0.1735], ["N", 0.0, 0.5, 0.1877], ["N", 0.1667, 0.8333, 0.1877], ["N", 0.0, 0.0, 0.1877], ["N", 0.1667, 0.3333, 0.1877], ["N", 0.3333, 0.6667, 0.1877], ["N", 0.3333, 0.1667, 0.1877], ["N", 0.5, 0.5, 0.1877], ["N", 0.6667, 0.8333, 0.1877], ["N", 0.5, 0.0, 0.1877], ["N", 0.6667, 0.3333, 0.1877], ["N", 0.8333, 0.6667, 0.1877], ["N", 0.8333, 0.1667, 0.1877], ["Ga", 0.0, 0.5, 0.2313], ["Ga", 0.1667, 0.8333, 0.2313], ["Ga", 0.0, 0.0, 0.2313], ["Ga", 0.1667, 0.3333, 0.2313], ["Ga", 0.3333, 0.6667, 0.2313], ["Ga", 0.3333, 0.1667, 0.2313], ["Ga", 0.5, 0.5, 0.2313], ["Ga", 0.6667, 0.8333, 0.2313], ["Ga", 0.5, 0.0, 0.2313], ["Ga", 0.6667, 0.3333, 0.2313], ["Ga", 0.8333, 0.6667, 0.2313], ["Ga", 0.8333, 0.1667, 0.2313], ["N", 0.1667, 0.6667, 0.2455], ["N", 0.3333, 1.0, 0.2455], ["N", 0.1667, 0.1667, 0.2455], ["N", 0.3333, 0.5, 0.2455], ["N", 0.5, 0.8333, 0.2455], ["N", 0.5, 0.3333, 0.2455], ["N", 0.6667, 0.6667, 0.2455], ["N", 0.8333, 1.0, 0.2455], ["N", 0.6667, 0.1667, 0.2455], ["N", 0.8333, 0.5, 0.2455], ["N", 0.0, 0.8333, 0.2455], ["N", 1.0, 0.3333, 0.2455], ["H", 0.3333, 1.0, 0.2682], ["H", 0.1667, 0.1667, 0.2682], ["H", 0.3333, 0.5, 0.2682], ["H", 0.5, 0.8333, 0.2682], ["H", 0.6667, 0.6667, 0.2682], ["H", 0.6667, 0.1667, 0.2682], ["H", 0.8333, 0.5, 0.2682], ["H", 0.0, 0.8333, 0.2682], ["H", 1.0, 0.3333, 0.2682], ["O", 0.475, 0.0777, 0.7625], ["O", 0.2688, 0.1632, 0.8959], ["Be", 0.7804, 0.3429, 0.7215], ["Be", 0.0589, 0.5661, 0.7238], ["Be", 0.9188, 0.6436, 0.8093], ["O", 0.5223, 0.1176, 0.8559], ["O", 0.577, 0.3837, 0.7127], ["O", 0.3128, 0.0294, 0.7125], ["O", 0.5402, 0.3542, 0.911], ["O", 0.8604, 0.7492, 0.7264], ["Zr", 0.9442, 0.8777, 0.8651], ["O", 0.5385, 0.4744, 0.6667], ["Zr", 0.9557, 0.3705, 0.7837], ["O", 0.0234, 0.8847, 0.909], ["O", 0.3325, 0.9685, 0.9033], ["O", 0.4976, 0.0262, 0.6666], ["O", 0.4164, 0.8047, 0.7259], ["O", 0.8593, 0.039, 0.7063], ["O", 0.9908, 0.2504, 0.7457], ["O", 0.8267, 0.5513, 0.9038], ["O", 0.0573, 0.0151, 0.9614], ["Zr", 0.9831, 0.7642, 0.6932], ["O", 0.1292, 0.4457, 0.8064], ["O", 0.4247, 0.6861, 0.9068], ["O", 0.8095, 0.9057, 0.7711], ["Be", 0.0866, 0.423, 0.6782], ["Be", 0.1396, 0.9043, 0.8142], ["O", 0.4737, 0.4689, 0.9579], ["O", 0.8746, 0.6715, 0.8472], ["Zr", 0.3615, 0.8205, 0.9278], ["Be", 0.8599, 0.3544, 0.8627], ["O", 0.5828, 0.2773, 0.8074], ["Be", 0.6412, 0.1591, 0.7451], ["O", 0.5268, 0.7152, 0.7739], ["O", 0.0502, 0.9765, 0.7992], ["Zr", 0.5858, 0.7242, 0.8782], ["Zr", 0.1882, 0.2754, 0.7447], ["O", 0.0697, 0.5567, 0.7601], ["Be", 0.6017, 0.3866, 0.6789], ["O", 0.189, 0.8474, 0.9559], ["O", 0.8653, 0.6178, 0.6639], ["Be", 0.6353, 0.4003, 0.7433], ["Be", 0.2379, 0.2824, 0.6812], ["O", 0.6436, 0.4921, 0.7684], ["Be", 0.21, 0.3831, 0.882], ["O", 0.1389, 0.1416, 0.707], ["O", 0.1298, 0.4132, 0.9075], ["Zr", 0.9798, 0.6667, 0.9324], ["Be", 0.7134, 0.2534, 0.9453], ["O", 0.7584, 0.8281, 0.8385], ["Be", 0.3536, 0.0867, 0.7442], ["O", 0.8174, 0.7061, 0.7965], ["O", 0.9832, 0.4963, 0.8697], ["Be", 0.1457, 0.6914, 0.7806], ["O", 0.4852, 0.9551, 0.9619], ["Be", 0.5148, 0.3353, 0.9455], ["O", 0.5903, 0.9574, 0.9154], ["Be", 0.7572, 0.9957, 0.679], ["O", 0.5495, 0.6164, 0.7196], ["Be", 0.0547, 0.2735, 0.9296], ["O", 0.3601, 0.4684, 0.8236], ["Be", 0.6592, 0.1633, 0.6769], ["O", 0.9887, 0.4589, 0.6608], ["Zr", 0.3298, 0.8692, 0.6907], ["O", 0.1447, 0.3308, 0.6643], ["Be", 0.4583, 0.1435, 0.7953], ["Zr", 0.5063, 0.8895, 0.7688], ["O", 0.3303, 0.6574, 0.9596], ["O", 0.7591, 0.1537, 0.96], ["O", 0.9914, 0.9451, 0.6694], ["O", 0.2958, 0.4815, 0.7541], ["Be", 0.4627, 0.4434, 0.8425], ["O", 0.6934, 0.3332, 0.6639], ["Be", 0.0156, 0.1094, 0.8113], ["Be", 0.8676, 0.473, 0.675], ["O", 0.4461, 0.302, 0.8546], ["O", 0.9053, 0.1602, 0.8003], ["O", 0.3128, 0.755, 0.7866], ["Be", 0.0899, 0.5282, 0.8945], ["Zr", 0.3617, 0.6058, 0.7102], ["O", 0.8932, 0.4817, 0.71], ["Be", 0.1937, 0.3517, 0.8229], ["O", 0.3626, 0.1868, 0.9582], ["O", 0.1561, 0.6715, 0.9108], ["Zr", 0.6996, 0.6935, 0.7544], ["O", 0.9724, 0.5276, 0.9598], ["Be", 0.7028, 0.4009, 0.7887], ["O", 0.3441, 0.6949, 0.6696], ["Be", 0.5853, 0.2852, 0.8431], ["Zr", 0.6533, 0.0935, 0.8827], ["Be", 0.9881, 0.0415, 0.6945], ["O", 0.7277, 0.3791, 0.8617], ["O", 0.8641, 0.7308, 0.9585], ["O", 0.9839, 0.062, 0.8477], ["O", 0.3306, 0.3908, 0.7062], ["Zr", 0.877, 0.926, 0.9357], ["O", 0.6364, 0.9556, 0.804], ["Zr", 0.3229, 0.0728, 0.8633], ["Be", 0.4162, 0.3243, 0.8906], ["O", 0.7735, 0.1305, 0.6629], ["Be", 0.6409, 0.9937, 0.9494], ["O", 0.5858, 0.8877, 0.8596], ["O", 0.1477, 0.498, 0.708], ["O", 0.7126, 0.0661, 0.7538], ["Be", 0.2137, 0.1169, 0.7922], ["O", 0.6816, 0.1923, 0.711], ["O", 0.0788, 0.7514, 0.8008], ["O", 0.5958, 0.5836, 0.8491], ["Be", 0.2523, 0.1021, 0.6936], ["O", 0.6754, 0.851, 0.6668], ["O", 0.6438, 0.3278, 0.9613], ["Be", 0.502, 0.4711, 0.7028], ["O", 0.1295, 0.316, 0.8547], ["O", 0.7237, 0.3248, 0.7552], ["O", 0.7709, 0.817, 0.8974], ["Be", 0.6903, 0.3872, 0.8999], ["Be", 0.7799, 0.0292, 0.784], ["O", 0.9555, 0.1212, 0.9205], ["O", 0.1687, 0.2317, 0.7989], ["O", 0.3051, 0.1934, 0.6658], ["Be", 0.9019, 0.8679, 0.7896], ["Be", 0.8513, 0.1168, 0.7335], ["O", 0.1607, 0.3369, 0.957], ["O", 0.3625, 0.4351, 0.8923], ["Zr", 0.2183, 0.0316, 0.9323], ["O", 0.1356, 0.9134, 0.8504], ["O", 0.2796, 0.1587, 0.759], ["O", 0.8592, 0.4744, 0.8022], ["Be", 0.9786, 0.1929, 0.858], ["O", 0.7015, 0.8882, 0.9597], ["O", 0.1275, 0.7317, 0.7136], ["Be", 0.7417, 0.679, 0.8307], ["Zr", 0.3349, 0.5796, 0.7917], ["O", 0.8459, 0.2064, 0.8629], ["O", 0.308, 0.0627, 0.8107], ["Be", 0.8633, 0.5469, 0.869], ["Be", 0.6729, 0.9023, 0.8317], ["O", 0.712, 0.2567, 0.9112], ["Zr", 0.3343, 0.5034, 0.9351], ["O", 0.1769, 0.8491, 0.6634]]}, "definitions": "The barrier for holes is the channel's valence edge less the insulator's, and that for electrons is the insulator's conduction edge less the channel's. By our own rule, the glass's valence edge passes over one filled level for every 20 anions, which in oxides usually puts it 0.2 to 0.7 eV under the highest, and with nitrogen can put it further. Its conduction edge passes over up to as many empty levels that are spread over fewer than ten atoms.", "run_times": ["r²SCAN and HSE06 on the channel's crystal (4 atoms): 11 s on 16 vCPUs (Intel Xeon).", "melt, quench and vibrations of the glass with PET-MAD, 6 runs (124 atoms): 2,640 to 2,899 s each on 4 vCPUs (AMD EPYC).", "r²SCAN relaxation of the glass in the DFT code, 6 runs (124 atoms): 126 to 358 s each on 16 vCPUs (AMD EPYC, Intel Xeon).", "levels of the glass in the DFT code, once with HSE06 and twice with dielectric-dependent PBE0, 6 runs (124 atoms): 159 to 272 s each on 16 vCPUs (AMD EPYC, Intel Xeon).", "melt and quench of the insulator on the channel with PET-MAD, 10 runs (308 atoms): 1,597 to 2,443 s each on 16 vCPUs (AMD EPYC).", "r²SCAN relaxation of the stack in the DFT code, 10 runs (398 atoms): 273 to 1,484 s each on 16 vCPUs (AMD EPYC, Intel Xeon)."]}